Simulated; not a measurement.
{"step": "CH2CHCH2* → CH2CHCH* + H*", "face": "θ-CuAl₂(101)", "about": "Part of a network of reactions for the thermal atomic layer deposition of CuAl2 on itself. The slab was cut from the crystal at rev-vdW-DF2's lattice (a = 6.044, c = 4.870 Å), and is 6.3 Å thick, with its lowest 42% of atoms held and Al and Cu outermost. In rev-vdW-DF2 its surface energy is 20% above that of the lowest face that was tried, (001), at chemical potentials midway between those of the film's equilibria with its two neighbouring solids. In rev-vdW-DF2's tests of this slab with Cl, CO and an adatom, a finer k-mesh than the energies' moved an energy of adsorption by up to 0.03 eV (2.5%), a wider cell (where the site was the same) by 0.01 eV (1.1%), and more held layers by 0.11 eV (10.4%), where the percentages are of those energies' mean size. By rev-vdW-DF2's static energies this ending would take up more Al even at the film's Al-poor limit, so a lone fragment here binds to a face that would probably be partly covered. The film is taken to be this form of the crystal, though it may grow in another, or be amorphous.", "method": "Plane-wave PAW DFT in our DFT code. rev-vdW-DF2 made the structures and vibrations, from starts that learned potentials proposed, and r²SCAN+rVV10, optB88-vdW and RPBE are single points on those structures. optB88-vdW is close kin to rev-vdW-DF2, so their agreement shows little, and RPBE has no dispersion, so it binds large fragments too weakly. A star marks what is adsorbed. Each fragment is alone in its cell on a clean face, where a film that grows is crowded and rough. Energies are electronic, with no zero-point energy unless they say so. The slab is Al48Cu24, with its lowest 30 atoms held, in a cell of 1.41 nm² by 22.5 Å, with a dipole correction. Its k-mesh is 2×2 shifted for structures and 3×3 shifted for energies, which are extrapolated from a Gaussian smearing of 0.2 eV. Each energy had a search for lower electronic states. rev-vdW-DF2's also tested for a magnet, and the other methods have spin only where it found one. Wavenumbers are with the slab held still, so by the reduced mass the stretch of a bond to one of its atoms is too low, by up to about half where that atom is much the lighter. Reactants and products are each at their lowest found, and apart, from runs that aren't among those timed here. Atoms count as bonded within 1.22 times the sum of their covalent radii plus 0.1 Å, and hollows of different stacking aren't told apart.", "search": "The learned potential PET-MAD began 18 scans and 40 guesses with the bonds half made, and refined the lowest, which it also tried at 24 other places. Another learned potential climbed from 32 copies of the lowest tops. DFT tried 4 of the lowest paths, and a lower one may exist. Moves between sites and conformers are taken to be faster than the step. One calculator jumped between all these structures, which is the likely cause of any warning on its trajectory's energy.", "known_errors": ["Against 15 barriers of small molecules on Ru, Rh, Ir and NiAl, derived from measurements (three are those of functionals that match molecular beams, one of them RPBE), the mean absolute error was 0.41 eV (46% of the mean size) in rev-vdW-DF2, 0.50 (55%) in r²SCAN+rVV10, 0.35 (39%) in optB88-vdW and 0.16 (18%) in RPBE. On average rev-vdW-DF2 put the 7 from the gas 0.56 eV (77%) too low, the 5 splittings on the surface 0.29 eV (31%) too low and the 3 recombinations 0.28 eV (22%) too high. In rev-vdW-DF2, 29 differences between them of over 0.2 eV (0.87 on average) were 58% off, and 86% had the right sign. So rev-vdW-DF2 missed our pass mark (0.2 eV and 25%, with differences under 50% off and 85% right in sign). RPBE met it. Trends between faces are barely tested. No measured case had a halogen, a precursor or a large ligand, or was on Mo or a silicide.", "A random 162 steps were searched again on PET-MAD alone, about three times as hard and from another seed. In rev-vdW-DF2 its top was over 0.1 eV lower (about 14% of a typical barrier) in 24, and that much higher in 11. Only 10 of the lower ones were converged saddles that lead to the products, and those were at most 0.5 eV lower.", "As a test of the program alone, VASP made r²SCAN+rVV10 single points on the same structures for 1099 steps of smaller fragments without spin. Its barriers differed from our DFT code's by a mean 0.004 eV (0.6% of their mean size), and by at most 0.03."], "outcome": "The top is a saddle that was converged on DFT's forces, with a negative curvature along its mode. DFT relaxations from its two sides gave the structures before and after it. Those could stop at 0.05 eV/Å, so either may be a shelf and no true minimum.", "top_above_the_reactants_eV": {"rev-vdW-DF2": 1.25, "r²SCAN+rVV10": 1.16, "optB88-vdW": 1.29, "RPBE": 1.34, "range": "0.18 eV, 14% of their mean size (0.13 eV without RPBE)"}, "reaction_energy_eV": {"rev-vdW-DF2": 0.24, "r²SCAN+rVV10": 0.15, "optB88-vdW": 0.21, "RPBE": 0.34, "range": "0.19 eV, 81% of their mean size (0.09 eV without RPBE)", "signs": "agree"}, "rates": {"about": "By transition-state theory, at kT/h over the highest in free energy of the top and the two sides, with no tunnelling, diffusion or count of equivalent paths. Where two fragments meet, a constant is per site, and is to be multiplied by both coverages. The adsorbate's atoms vibrate harmonically on a rigid slab, with imaginary modes and those under 50 cm⁻¹ raised to that, which understates the entropy of what is loosely bound.", "°C": [200, 300, 400], "forward": {"rev-vdW-DF2_zero_point_change_to_the_top_eV": -0.19, "rev-vdW-DF2_prefactor_over_the_top_at_300_°C_per_s": "2.9e+12", "log10_rate_constant_per_s": {"rev-vdW-DF2": [1.2, 3.2, 4.6], "r²SCAN+rVV10": [2.1, 4.0, 5.3], "optB88-vdW": [0.7, 2.8, 4.3], "RPBE": [0.1, 2.3, 3.9], "range": [2.0, 1.7, 1.4], "range_without_RPBE": [1.4, 1.2, 1.0]}}, "backward": {"rev-vdW-DF2_zero_point_change_to_the_top_eV": -0.05, "rev-vdW-DF2_prefactor_over_the_top_at_300_°C_per_s": "1.0e+13", "log10_rate_constant_per_s": {"rev-vdW-DF2": [2.8, 4.6, 5.9], "r²SCAN+rVV10": [2.8, 4.6, 5.9], "optB88-vdW": [2.0, 4.0, 5.4], "RPBE": [2.8, 4.7, 5.9], "range": [0.8, 0.7, 0.5], "range_without_RPBE": [0.8, 0.6, 0.5]}}}, "in_rev-vdW-DF2": {"apart": {"CH2CHCH2*": "C to 1 Cu; C to 1 Al", "CH2CHCH*": "C to 1 Al and 1 Cu; C to 1 Cu; C to 1 Al", "H*": "H to 1 Al and 1 Cu"}, "along_the_path": {"before": {"eV_against_the_top_on_the_structures_mesh": -1.06, "parting_C6–H8_Å": 1.09, "bonded": "C to 1 Al (×2)"}, "top": {"eV_against_the_top_on_the_structures_mesh": 0.0, "parting_C6–H8_Å": 1.54, "bonded": "C to 1 Al; C to 1 Al and 1 Cu; H to 1 Al and 1 Cu"}, "after": {"eV_against_the_top_on_the_structures_mesh": -0.59, "parting_C6–H8_Å": 2.64, "bonded": "C to 1 Al; C to 1 Al and 1 Cu; H to 1 Al and 1 Cu"}}, "at_the_top": {"bonds_to_the_slab_Å": {"C1–Al(s)": [2.04], "C6–Cu(s)": [2.16], "C6–Al(s)": [2.16], "H8–Cu(s)": [1.66], "H8–Al(s)": [2.03]}, "own_bonds_Å": {"C1–H2": 1.11, "C1–H3": 1.1, "C1–C4": 1.46, "C4–H5": 1.1, "C4–C6": 1.38, "C6–H7": 1.1}, "bader_charge_e": -1.34, "bader_charges_e": {"C1": -0.57, "H2": 0.03, "H3": 0.02, "C4": -0.02, "H5": 0.04, "C6": -0.62, "H7": 0.03, "H8": -0.26}, "work_function_eV": {"clean": 4.6, "with_it": 4.28}, "d_band_centre_of_the_bonded_atoms_when_clean_eV": -3.3, "largest_move_of_a_slab_atom_Å": 0.17, "wavenumbers_cm-1": "1064i 98 146 204 264 385 418 518 610 688 770 899 968 990 1079 1169 1221 1370 1386 1446 2877 2934 2994 3014", "structure_Å": "C1 0.00 0.00 1.89; H2 -0.98 -0.43 2.19; H3 0.79 -0.53 2.43; C4 0.02 1.45 2.07; H5 0.64 1.85 2.89; C6 -0.67 2.35 1.29; H7 -0.71 3.38 1.68; H8 -2.20 2.35 1.09; Al(s) -0.20 -0.46 -0.10; Al(s) 0.19 2.98 -0.60; Cu(s) -1.88 1.47 -0.27; Al(s) -3.35 3.54 -0.08"}}, "doubts": ["Some of these results are doubtful; see the notes after them."], "notes_on_the_results": {"doubts": ["CH2CHCH2* moves an atom of the slab by 0.8 Å, so it doesn't simply lie on the face as that was cut."]}, "run_times": ["a search for a fragment's poses with the learned potential PET-MAD (80 atoms): 620 s on 16 vCPUs (Intel Xeon).", "a search for a step's saddles with the learned potential PET-MAD (80 atoms): 955 s on 16 vCPUs (AMD EPYC).", "rev-vdW-DF2 search for a saddle and its ends in our DFT code, with the learned potential PET-MAD choosing the steps, 2 runs (80 atoms): 435 to 755 s each on 16 vCPUs (AMD EPYC).", "rev-vdW-DF2 relaxation of a slab in our DFT code (72 atoms): 53 s on 16 vCPUs (Intel Xeon).", "rev-vdW-DF2 single point on a slab in our DFT code, with a search for lower electronic states, 3 runs (72 to 80 atoms): 18 to 276 s each on 16 vCPUs (AMD EPYC, Intel Xeon).", "r²SCAN+rVV10 single point on a slab in our DFT code, with a search for lower electronic states, 2 runs (72 to 80 atoms): 152 to 248 s each on 16 vCPUs (Intel Xeon).", "optB88-vdW single point on a slab in our DFT code, with a search for lower electronic states, 2 runs (72 to 80 atoms): 28 to 49 s each on 16 vCPUs (AMD EPYC, Intel Xeon).", "RPBE single point on a slab in our DFT code, with a search for lower electronic states, 2 runs (72 to 80 atoms): 21 to 114 s each on 16 vCPUs (AMD EPYC, Intel Xeon).", "searches for saddles and their ends with a learned potential, and not DFT (80 atoms): 17 s on one shared H100.", "rev-vdW-DF2 force constants of an adsorbate by finite differences in our DFT code, 2 runs (80 atoms): 250 to 293 s each on 16 vCPUs (AMD EPYC)."]}